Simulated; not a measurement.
{"series": "direct exchange between the top two layers, as the dopant changes (crystal: Si; face: (001)-2×1; cover: H; strain: strained by −1.5% in its plane)", "what_changes": "the dopant", "about": "These values are gathered from the members' own records, and the series may have further members that aren't given here. A pair of members is compared in the methods that have both. The methods disagree on it if two put it in opposite orders, each by more than any stated margin, and it's otherwise too close to tell if one is within that margin. Signs are counted likewise. A percentage is null where the mean size is within the margin. Agreement between methods doesn't show that they're right.", "quantities": [{"quantity": "the barrier from the lowest earlier minimum on the surface to the saddle, in eV", "methods_and_checks": ["Plane-wave PAW DFT on slabs in the DFT code, with no zero-point terms. A learned potential proposed the structures, r²SCAN+rVV10 converged them, and any other method is a single point on those. This sort of step hasn't been checked against measurements. Where 17 of our saddles' energies from the gas were set against experiments, mostly for small molecules on silicon and metals, r²SCAN+rVV10 was off by 0.38 eV on average (70% of their mean size), and too low in 16. On the same structures the error was 0.30 eV (55%) in rev-vdW-DF2, 0.28 eV (51%) in RPBE. RPBE has no dispersion term, so can put a state that dispersion binds, as it does a large adsorbed molecule, far too high. The methods' agreement is therefore also counted without it. A value “on a cluster” is a hybrid's on the slab, corrected to the named method on a cluster that is cut from it, and so isn't independent of that hybrid's."], "members": [{"member": "C", "note": "Its own record lists a doubt.", "r²SCAN+rVV10": 3.14, "HSE06-D3(BJ)": 3.09, "rev-vdW-DF2": 2.91, "RPBE": 2.92, "ωB97M-V on a cluster": 3.26}, {"member": "Ge", "note": "Its own record lists a doubt. The program warned of one of its states in rev-vdW-DF2 and RPBE.", "r²SCAN+rVV10": 3.43, "HSE06-D3(BJ)": 3.59, "rev-vdW-DF2": 3.23, "RPBE": 3.18}, {"member": "Sn", "r²SCAN+rVV10": 3.03, "HSE06-D3(BJ)": 3.18, "rev-vdW-DF2": 2.59, "RPBE": 2.53, "ωB97M-V on a cluster": 3.37}], "agreement": {"margin": 0.03, "all methods but RPBE and ωB97M-V on a cluster": {"on_each_member's_sign": {"agree": 3, "disagree": 0}, "on_each_pair's_order": {"agree": 2, "disagree": 1}}, "all methods": {"on_each_member's_sign": {"agree": 3, "disagree": 0}, "on_each_pair's_order": {"agree": 2, "disagree": 1}}, "HSE06-D3(BJ) against r²SCAN+rVV10": {"on_each_member's_sign": {"agree": 3, "disagree": 0}, "on_each_pair's_order": {"agree": 2, "disagree": 1}, "mean_difference": 0.0867, "mean_absolute_difference_as_percent_of_the_mean_size": 3.8, "mean_absolute_difference_in_changes_between_members_as_percent_of_their_mean_size": 52.5}, "rev-vdW-DF2 against r²SCAN+rVV10": {"on_each_member's_sign": {"agree": 3, "disagree": 0}, "on_each_pair's_order": {"agree": 3, "disagree": 0}, "mean_difference": -0.29, "mean_absolute_difference_as_percent_of_the_mean_size": 9.1, "mean_absolute_difference_in_changes_between_members_as_percent_of_their_mean_size": 60.0}, "RPBE against r²SCAN+rVV10": {"on_each_member's_sign": {"agree": 3, "disagree": 0}, "on_each_pair's_order": {"agree": 3, "disagree": 0}, "mean_difference": -0.323, "mean_absolute_difference_as_percent_of_the_mean_size": 10.1, "mean_absolute_difference_in_changes_between_members_as_percent_of_their_mean_size": 70.0}, "ωB97M-V on a cluster against r²SCAN+rVV10": {"on_each_member's_sign": {"agree": 2, "disagree": 0}, "on_each_pair's_order": {"agree": 0, "disagree": 1}, "mean_difference": 0.23, "mean_absolute_difference_as_percent_of_the_mean_size": 7.5, "mean_absolute_difference_in_changes_between_members_as_percent_of_their_mean_size": 200.0}}}, {"quantity": "the largest rise on the whole way from the reactants to the products, any desorption included, in eV", "methods_and_checks": ["Plane-wave PAW DFT on slabs in the DFT code, with no zero-point terms. A learned potential proposed the structures, r²SCAN+rVV10 converged them, and any other method is a single point on those. This sort of step hasn't been checked against measurements. Where 17 of our saddles' energies from the gas were set against experiments, mostly for small molecules on silicon and metals, r²SCAN+rVV10 was off by 0.38 eV on average (70% of their mean size), and too low in 16. On the same structures the error was 0.30 eV (55%) in rev-vdW-DF2, 0.28 eV (51%) in RPBE. RPBE has no dispersion term, so can put a state that dispersion binds, as it does a large adsorbed molecule, far too high. The methods' agreement is therefore also counted without it. A value “on a cluster” is a hybrid's on the slab, corrected to the named method on a cluster that is cut from it, and so isn't independent of that hybrid's."], "members": [{"member": "C", "note": "Its own record lists a doubt.", "r²SCAN+rVV10": 3.14, "HSE06-D3(BJ)": 3.09, "rev-vdW-DF2": 2.91, "RPBE": 2.92, "ωB97M-V on a cluster": 3.26}, {"member": "Ge", "note": "Its own record lists a doubt. The program warned of one of its states in rev-vdW-DF2 and RPBE.", "r²SCAN+rVV10": 3.43, "HSE06-D3(BJ)": 3.59, "rev-vdW-DF2": 3.23, "RPBE": 3.18}, {"member": "Sn", "r²SCAN+rVV10": 3.03, "HSE06-D3(BJ)": 3.18, "rev-vdW-DF2": 2.59, "RPBE": 2.53, "ωB97M-V on a cluster": 3.37}], "agreement": {"margin": 0.03, "all methods but RPBE and ωB97M-V on a cluster": {"on_each_member's_sign": {"agree": 3, "disagree": 0}, "on_each_pair's_order": {"agree": 2, "disagree": 1}}, "all methods": {"on_each_member's_sign": {"agree": 3, "disagree": 0}, "on_each_pair's_order": {"agree": 2, "disagree": 1}}, "HSE06-D3(BJ) against r²SCAN+rVV10": {"on_each_member's_sign": {"agree": 3, "disagree": 0}, "on_each_pair's_order": {"agree": 2, "disagree": 1}, "mean_difference": 0.0867, "mean_absolute_difference_as_percent_of_the_mean_size": 3.8, "mean_absolute_difference_in_changes_between_members_as_percent_of_their_mean_size": 52.5}, "rev-vdW-DF2 against r²SCAN+rVV10": {"on_each_member's_sign": {"agree": 3, "disagree": 0}, "on_each_pair's_order": {"agree": 3, "disagree": 0}, "mean_difference": -0.29, "mean_absolute_difference_as_percent_of_the_mean_size": 9.1, "mean_absolute_difference_in_changes_between_members_as_percent_of_their_mean_size": 60.0}, "RPBE against r²SCAN+rVV10": {"on_each_member's_sign": {"agree": 3, "disagree": 0}, "on_each_pair's_order": {"agree": 3, "disagree": 0}, "mean_difference": -0.323, "mean_absolute_difference_as_percent_of_the_mean_size": 10.1, "mean_absolute_difference_in_changes_between_members_as_percent_of_their_mean_size": 70.0}, "ωB97M-V on a cluster against r²SCAN+rVV10": {"on_each_member's_sign": {"agree": 2, "disagree": 0}, "on_each_pair's_order": {"agree": 0, "disagree": 1}, "mean_difference": 0.23, "mean_absolute_difference_as_percent_of_the_mean_size": 7.5, "mean_absolute_difference_in_changes_between_members_as_percent_of_their_mean_size": 200.0}}}, {"quantity": "the reaction energy, in eV", "methods_and_checks": ["Plane-wave PAW DFT on slabs in the DFT code, with no zero-point terms. A learned potential proposed the structures, r²SCAN+rVV10 converged them, and any other method is a single point on those. This sort of step hasn't been checked against measurements. Where 17 of our saddles' energies from the gas were set against experiments, mostly for small molecules on silicon and metals, r²SCAN+rVV10 was off by 0.38 eV on average (70% of their mean size), and too low in 16. On the same structures the error was 0.30 eV (55%) in rev-vdW-DF2, 0.28 eV (51%) in RPBE. RPBE has no dispersion term, so can put a state that dispersion binds, as it does a large adsorbed molecule, far too high. The methods' agreement is therefore also counted without it. A value “on a cluster” is a hybrid's on the slab, corrected to the named method on a cluster that is cut from it, and so isn't independent of that hybrid's."], "members": [{"member": "C", "note": "Its own record lists a doubt.", "r²SCAN+rVV10": -0.32, "HSE06-D3(BJ)": -0.37, "rev-vdW-DF2": -0.27, "RPBE": -0.35, "ωB97M-V on a cluster": -0.25}, {"member": "Ge", "note": "Its own record lists a doubt.", "r²SCAN+rVV10": 0.1, "HSE06-D3(BJ)": 0.09, "rev-vdW-DF2": 0.09, "RPBE": 0.08, "ωB97M-V on a cluster": 0.13}, {"member": "Sn", "r²SCAN+rVV10": -0.02, "HSE06-D3(BJ)": -0.01, "rev-vdW-DF2": -0.04, "RPBE": -0.06, "ωB97M-V on a cluster": 0.04}], "agreement": {"margin": 0.03, "all methods but RPBE and ωB97M-V on a cluster": {"on_each_member's_sign": {"agree": 2, "disagree": 0, "too_close_to_tell": 1}, "on_each_pair's_order": {"agree": 3, "disagree": 0}}, "all methods": {"on_each_member's_sign": {"agree": 2, "disagree": 1}, "on_each_pair's_order": {"agree": 3, "disagree": 0}}, "HSE06-D3(BJ) against r²SCAN+rVV10": {"on_each_member's_sign": {"agree": 2, "disagree": 0, "too_close_to_tell": 1}, "on_each_pair's_order": {"agree": 3, "disagree": 0}, "mean_difference": -0.0167, "mean_absolute_difference_as_percent_of_the_mean_size": 15.9, "mean_absolute_difference_in_changes_between_members_as_percent_of_their_mean_size": 14.3}, "rev-vdW-DF2 against r²SCAN+rVV10": {"on_each_member's_sign": {"agree": 2, "disagree": 0, "too_close_to_tell": 1}, "on_each_pair's_order": {"agree": 3, "disagree": 0}, "mean_difference": 0.00667, "mean_absolute_difference_as_percent_of_the_mean_size": 18.2, "mean_absolute_difference_in_changes_between_members_as_percent_of_their_mean_size": 16.7}, "RPBE against r²SCAN+rVV10": {"on_each_member's_sign": {"agree": 2, "disagree": 0, "too_close_to_tell": 1}, "on_each_pair's_order": {"agree": 3, "disagree": 0}, "mean_difference": -0.03, "mean_absolute_difference_as_percent_of_the_mean_size": 20.5, "mean_absolute_difference_in_changes_between_members_as_percent_of_their_mean_size": 4.8}, "ωB97M-V on a cluster against r²SCAN+rVV10": {"on_each_member's_sign": {"agree": 2, "disagree": 0, "too_close_to_tell": 1}, "on_each_pair's_order": {"agree": 3, "disagree": 0}, "mean_difference": 0.0533, "mean_absolute_difference_as_percent_of_the_mean_size": 36.4, "mean_absolute_difference_in_changes_between_members_as_percent_of_their_mean_size": 9.5}}}]}